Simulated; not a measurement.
{"step": "Mo(C6H6)2* → Mo(cyclo[CCHCHCHCHCH])(C6H6)* + H*", "covered_by": "H*, 20 in the cell, or 11.4 a nm²", "abbreviations": {"C6H6": "benzene, C6H6"}, "face": "Mo(110)", "about": "Part of a network of reactions for the thermal atomic layer deposition of Mo on itself. The slab was cut from the crystal at rev-vdW-DF2's lattice (a = 3.149 Å), and is 6.7 Å thick, with its lowest 50% of atoms held. In rev-vdW-DF2's tests of this slab with Cl, CO and an adatom, a finer k-mesh than the energies' moved an energy of adsorption by up to 0.03 eV (1.5%), a wider cell (where the site was the same) by 0.02 eV (0.8%), and more held layers by 0.02 eV (0.9%), where the percentages are of those energies' mean size. ", "method": "Plane-wave PAW DFT in our DFT code. rev-vdW-DF2 made the structures and vibrations, from starts that learned potentials proposed, and r²SCAN+rVV10, optB88-vdW and RPBE are single points on those structures. optB88-vdW is close kin to rev-vdW-DF2, so their agreement shows little. RPBE has no dispersion, so it binds large fragments too weakly, to the slab and to each other. A star marks what is adsorbed. Energies are electronic, with no zero-point energy unless they say so. PET-MAD ran with D3 dispersion. The slab is Mo100, with its lowest 50 atoms held, in a cell of 1.75 nm² by 27.5 Å, with a dipole correction. Its k-mesh is 2×2 shifted for structures and 3×3 for energies, which are extrapolated from a Gaussian smearing of 0.2 eV. Each energy had a search for lower electronic states. rev-vdW-DF2's also tested for a magnet, and the other methods have spin only where it found one. In a bond or a structure the slab's atoms are marked (s) and the layer's (l), and z is from the slab's highest atom under the layer alone. Atoms count as bonded within 1.22 times the sum of their covalent radii plus 0.1 Å, and hollows of different stacking aren't told apart. Wavenumbers are with the slab held still, so by the reduced mass the stretch of a bond to one of its atoms is too low, by up to about half where that atom is much the lighter. The layer is held still too, so the stretch of a heavy atom's bond to one of its light atoms can be several times too low. The layer's copies are spectators, and whatever the equation names is added to them. Every structure has that same count, which stay whole on the slab but are arranged anew, and its energy is taken against the layer alone, as its own search arranged it, which needn't be the lowest way. What is added can squeeze the spectators into the rest of a small cell, which can cost more than on a wide face at this coverage. Only a metal atom that is added, bare or in a complex, may bond to spectators, and not if one of its ligands is their like. Any other bond to one counts as another species, and so as another step. Whether such a layer would form, or last at a process's temperature, isn't tested here. Each reactant and product is at its lowest found, in a cell of its own with the whole layer. But Mo(C6H6)2* was sought by landing the free molecule, so a lower form may lie behind a barrier. A path may pass through such a form, and the values still count from the given one.", "the_layer_alone_in_rev-vdW-DF2": {"copies_by_their_bonds": {"H to 3 Mo": 20}}, "search": "The learned potential PET-MAD began 18 scans and 40 guesses with the bonds half made, tried tops in 64 further arrangements of the spectators, and refined the lowest. DFT tried 3 of its lowest paths, and a lower one may exist. Moves between sites, of the spectators too, are taken to be faster than the step.", "known_errors": ["Against 15 barriers of small molecules on Ru, Rh, Ir and NiAl, derived from measurements (three are those of functionals that match molecular beams, one of them RPBE), the mean absolute error was 0.41 eV (46% of the mean size) in rev-vdW-DF2, 0.50 (55%) in r²SCAN+rVV10, 0.35 (39%) in optB88-vdW and 0.16 (18%) in RPBE. On average rev-vdW-DF2 put the 7 from the gas 0.56 eV (77%) too low, the 5 splittings on the surface 0.29 eV (31%) too low and the 3 recombinations 0.28 eV (22%) too high. In rev-vdW-DF2, 29 differences between them of over 0.2 eV (0.87 on average) were 58% off, and 86% had the right sign. So rev-vdW-DF2 missed our pass mark (0.2 eV and 25%, with differences under 50% off and 85% right in sign). RPBE met it. Trends between faces are barely tested. No measured case had a halogen, a precursor or a large ligand, or was on Mo or a silicide.", "In all 26 whole reactions that were checked against tabulated enthalpies (of metal halides, carbonyls and RuO₄), all four methods put the way from the gaseous precursor to the film too far uphill, by a mean 1.6 to 1.9 eV a molecule (47% to 57% of the mean size). Their spread doesn't show this error, and how it's shared among the steps is unknown.", "That check is of clean faces. Among spectators only two values were checked, water's binding among O on Ru and CO's barrier to burning among O on Rh (with 0.44 of a layer, against the measured 0.5), and the mean absolute error was 0.18 eV (20% of the mean size) in rev-vdW-DF2, 0.33 (37%) in r²SCAN+rVV10, 0.18 (21%) in optB88-vdW and 0.27 (30%) in RPBE. These are too few for a pass.", "A lower arrangement may exist. A fragment that is no step's reactant has seldom had such a start.", "Of 161 random states and tops on covered faces, a search twice as long from another seed found one lower by over 0.1 eV for 29 (18%), by 1.12 eV at most, and only a higher one for 25. It found one for 1 of the 2 that had none.", "In 14 random cases with no spin in the narrower cells, VASP's r²SCAN+rVV10 gave the saddles' heights over their two ends within 0.008 eV of this program's on average (1.0% of their mean size), and 0.04 eV at worst."], "outcome": "The top is a saddle that was converged on DFT's forces, with a negative curvature along its mode. DFT relaxations from its two sides gave the structures before and after it. Those could stop at 0.05 eV/Å, so either may be a shelf and no true minimum.", "top_above_the_reactants_eV": {"covered": {"rev-vdW-DF2": 0.76, "r²SCAN+rVV10": 0.8, "optB88-vdW": 0.7, "RPBE": 0.52, "range": "0.28 eV, 40% of their mean size (0.10 eV without RPBE)"}, "clean": {"rev-vdW-DF2": 0.67, "r²SCAN+rVV10": 0.72, "optB88-vdW": 0.69, "RPBE": 0.71}}, "top_above_the_free_molecule_eV": {"covered": {"rev-vdW-DF2": -0.9, "r²SCAN+rVV10": -1.09, "optB88-vdW": -0.82, "RPBE": 0.83, "range": "1.92 eV, 211% of their mean size (0.27 eV without RPBE)", "signs": "differ, but only by RPBE's"}, "clean": {"rev-vdW-DF2": -1.34, "r²SCAN+rVV10": -1.53, "optB88-vdW": -1.17, "RPBE": 0.57}}, "rise_of_the_top_from_the_clean_face_eV": {"rev-vdW-DF2": 0.44, "r²SCAN+rVV10": 0.44, "optB88-vdW": 0.35, "RPBE": 0.26, "range": "0.18 eV, 48% of their mean size (0.09 eV without RPBE)", "signs": "agree"}, "rates": {"about": "By transition-state theory, at kT/h over the highest in free energy of the top and the two sides, with no tunnelling, diffusion or count of equivalent paths. Where two fragments meet, a constant is per site, and is to be multiplied by both coverages. The adsorbate's atoms vibrate harmonically on a rigid slab, with imaginary modes and those under 50 cm⁻¹ raised to that, which understates the entropy of what is loosely bound. They leave out the layer's own vibrations and the entropy of its arrangements. The products apart have no energy here, so no rise to them is counted.", "°C": [200, 300, 400], "forward": {"rev-vdW-DF2_zero_point_change_to_the_top_eV": -0.09, "rev-vdW-DF2_prefactor_over_the_top_at_300_°C_per_s": "4.5e+12", "log10_rate_constant_per_s": {"rev-vdW-DF2": [5.5, 6.7, 7.6], "r²SCAN+rVV10": [5.0, 6.4, 7.3], "optB88-vdW": [6.2, 7.3, 8.1], "RPBE": [8.0, 8.8, 9.4], "range": [3.0, 2.4, 2.1], "range_without_RPBE": [1.2, 0.9, 0.8]}}, "from_the_gas": {"about": "Of an ideal gas that is trapped at every collision, and then either leaves or takes this step, on 15 sites a nm². It assumes a free way to where the path begins, which may be a ready hole in the layer, so the real chance may be orders of magnitude lower.", "collisions_per_site_and_s_at_10_Pa": [5100.0, 4600.0, 4300.0], "log10_chance_per_collision_if_the_way_in_is_free": {"rev-vdW-DF2": [0.0, 0.0, 0.0], "r²SCAN+rVV10": [0.0, 0.0, 0.0], "optB88-vdW": [0.0, 0.0, 0.0], "RPBE": [-11.4, -10.1, -9.0], "range": [11.4, 10.1, 9.0], "range_without_RPBE": [0.0, 0.0, 0.0]}}}, "in_rev-vdW-DF2": {"apart": {"Mo(C6H6)2*": "C to 1 Mo (×3); C to 2 Mo (×2); C to 3 Mo", "H*": "H to 3 Mo"}, "along_the_path": {"before": {"eV_against_the_top_on_the_structures_mesh": -0.21, "parting_C12–H13_Å": 1.15, "bonded": "C to 2 Mo (×2); H to 1 Mo (×2)"}, "top": {"eV_against_the_top_on_the_structures_mesh": 0.0, "parting_C12–H13_Å": 1.46, "bonded": "C to 2 Mo (×2); H to 1 Mo (×2)"}, "after": {"eV_against_the_top_on_the_structures_mesh": -0.78, "parting_C12–H13_Å": 2.41, "bonded": "C to 2 Mo (×2); H to 1 Mo; H to 2 Mo"}}, "at_the_top": {"bonds_to_the_slab_Å": {"C2–Mo(s)": [2.33, 2.5], "H3–Mo(s)": [2.0], "C12–Mo(s)": [2.24, 2.34], "H13–Mo(s)": [1.83]}, "own_bonds_Å": {"Mo1–C2": 2.31, "C2–H3": 1.16, "Mo1–C4": 2.25, "C2–C4": 1.46, "Mo1–C6": 2.3, "C4–C6": 1.42, "Mo1–C8": 2.28, "C6–C8": 1.42, "Mo1–C10": 2.25, "C8–C10": 1.42, "Mo1–C12": 2.35, "C2–C12": 1.5, "C10–C12": 1.45, "Mo1–C14": 2.26, "Mo1–C16": 2.29, "C14–C16": 1.43, "Mo1–C18": 2.31, "C16–C18": 1.41, "Mo1–C20": 2.28, "C18–C20": 1.42, "Mo1–C22": 2.28, "C20–C22": 1.43, "Mo1–C24": 2.29, "C14–C24": 1.42, "C22–C24": 1.42}, "bader_charge_e": -0.43, "bader_charges_e": {"Mo1": 1.09, "C2": -0.35, "C4": -0.13, "C6": -0.1, "C8": -0.11, "C10": -0.14, "C12": -0.42, "C14": -0.12, "C16": -0.11, "C18": -0.1, "C20": -0.12, "C22": -0.11, "C24": -0.11}, "work_function_eV": {"the_layer_alone": 4.84, "with_it": 3.79}, "wavenumbers_cm-1": "1031i 28 36 43 59 76 117 122 179 204 285 340 345 357 376 391 399 406 422 450 565 571 592 594 611 612 764 773 799 811 830 832 842 848 852 882 890 897 916 956 958 976 980 990 996 1055 1104 1113 1122 1125 1153 1182 1245 1308 1330 1355 1366 1412 1419 1426 1434 1455 1474 1494 2322 3047 3052 3070 3076 3080 3081 3086 3088 3093 3098", "to_the_nearest_spectators_Å": ["H3–H(l) 2.21", "H13–H(l) 2.38", "H19–H(l) 2.61"], "structure_Å": "Mo1 0.00 0.00 4.04; C2 0.13 -1.07 1.99; H3 -1.01 -0.94 1.89; C4 0.46 -1.99 3.08; H5 -0.09 -2.93 3.17; C6 1.55 -1.70 3.93; H7 1.83 -2.41 4.71; C8 2.23 -0.45 3.85; H9 3.02 -0.22 4.56; C10 1.85 0.53 2.89; H11 2.38 1.49 2.85; C12 0.87 0.22 1.86; H13 -0.27 1.11 1.63; C14 -0.11 1.56 5.66; H15 0.71 2.16 6.05; C16 -0.90 2.04 4.57; H17 -0.67 3.00 4.10; C18 -1.95 1.24 4.06; H19 -2.52 1.59 3.19; C20 -2.21 -0.05 4.60; H21 -2.99 -0.67 4.16; C22 -1.45 -0.50 5.72; H23 -1.65 -1.48 6.15; C24 -0.43 0.31 6.27; H25 0.16 -0.05 7.11; Mo(s) -1.26 -1.19 -0.08; Mo(s) 1.43 -1.16 0.05; Mo(s) 0.49 1.39 -0.01; H(l) -2.69 -2.10 1.04; H(l) 0.97 3.04 1.01; H(l) -3.59 0.49 1.08"}}, "notes": ["In RPBE the reactant lies above the free molecule at this structure, so barriers and rates from that state mean little there."], "doubts": ["The barrier to getting through the layer from the gas has no estimate here, and may be what limits this step."], "run_times": ["a search for a fragment's layers with the learned potential PET-MAD (142 atoms): 2,122 s on 16 vCPUs (AMD EPYC).", "anneals by molecular dynamics, and relaxations with a learned potential, and not DFT (120 atoms): 104 s on one shared H100.", "relaxations with a learned potential, and not DFT (120 atoms): 1 s on one shared H100.", "rev-vdW-DF2 relaxation of a slab in our DFT code, 4 runs (120 atoms): 72 to 83 s each on 16 vCPUs (AMD EPYC).", "rev-vdW-DF2 single point on a slab in our DFT code, with a search for lower electronic states, 3 runs (120 atoms): 57 to 734 s each on 16 vCPUs (AMD EPYC).", "a search for a fragment's poses with the learned potential PET-MAD (125 atoms): 539 s on 16 vCPUs (AMD EPYC).", "a search for a step's saddles with the learned potential PET-MAD, 2 runs (125 to 145 atoms): 1,010 to 1,227 s each on 16 vCPUs (AMD EPYC).", "a search for a fragment's poses among spectators with the learned potential PET-MAD (145 atoms): 360 s on 16 vCPUs (AMD EPYC).", "rev-vdW-DF2 search for a saddle and its ends in our DFT code, with the learned potential PET-MAD choosing the steps (145 atoms): 3,138 s on 16 vCPUs (AMD EPYC).", "r²SCAN+rVV10 single point on a slab in our DFT code, with a search for lower electronic states, 2 runs (120 to 145 atoms): 262 to 527 s each on 16 vCPUs (AMD EPYC).", "optB88-vdW single point on a slab in our DFT code, with a search for lower electronic states, 2 runs (120 to 145 atoms): 132 to 203 s each on 16 vCPUs (AMD EPYC).", "RPBE single point on a slab in our DFT code, with a search for lower electronic states, 2 runs (120 to 145 atoms): 77 to 136 s each on 16 vCPUs (AMD EPYC).", "a run of our DFT code that needed more memory (145 atoms): 458 s on 16 vCPUs (AMD EPYC).", "rev-vdW-DF2 single point on a slab in our DFT code, with a search for lower electronic states (145 atoms): 572 s on 32 vCPUs (AMD EPYC).", "rev-vdW-DF2 force constants of an adsorbate by finite differences in our DFT code, 5 runs (145 atoms): 1,430 to 1,998 s each on 16 vCPUs (AMD EPYC)."]}